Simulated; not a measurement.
{"formula": "Li3ErY2Te6", "space_group": "C2/m", "property": "effective masses", "method": {"name": "r²SCAN+rVV10 without spin–orbit coupling or phonons, as the bare bands' conductivity masses, averaged over each edge's carriers at 300 K", "program": "Our DFT code and BoltzTraP2 26.3.1", "known_error": "We have no test with 4f electrons in the core, and in our tests against HSE06 with spin–orbit coupling, r²SCAN's mean masses were 8% off for the electrons of 12 semiconductors and 13% off for the holes of nine, which were mostly too light."}, "notes": ["A carrier's mass is the harmonic mean over directions.", "The distance to the next band is the least at one k-point, among the states within 0.1 eV of the edge.", "Spin–orbit coupling on its heavy atoms can change the masses markedly.", "Real 4f levels, which are left out, can lie within the gap, and then take the place of a band edge.", "Coordinates of k are in the reciprocal axes of the conventional cell.", "The remaining notes are on the crystal's structure and ground state.", "Er is calculated as trivalent, with its 4f electrons held in the core, so their moment and levels are left out. Its PAW file is pslibrary's, regenerated with an added f projector that was set by agreement with VASP.", "The gap in r²SCAN+rVV10 is typically 20 to 30% too narrow, by our tests.", "With spin–orbit coupling a gap in r²SCAN+rVV10 is usually too narrow, so it needn't be nearer the real one than the gap without.", "The ground state's values with spin–orbit coupling are our DFT code's without it, plus the changes that VASP finds in r²SCAN, since our DFT code can't add it with our PAW files that hold 4f electrons in the core."], "caution": "The crystal's structure or ground state is in some doubt; see the notes after the results.", "values": {"electron_mass_mₑ": 0.41, "electron_masses_by_direction_mₑ": {"along a": 0.37, "along b": 0.37, "normal to the ab plane": 0.5}, "electron_density_of_states_mass_mₑ": 1.1, "effective_density_of_conduction_states_at_300_K_per_cm3": 2.9e+19, "conduction_bottom_at": "zone-boundary point k = (0.5, 0.5, −0.5)", "distance_to_the_next_conduction_band_eV": 0.38, "hole_mass_mₑ": 0.59, "hole_masses_by_direction_mₑ": {"normal to the ab plane": 0.34, "along b": 0.93, "along a": 0.95}, "hole_density_of_states_mass_mₑ": 1.7, "effective_density_of_valence_states_at_300_K_per_cm3": 5.5e+19, "valence_top_at": "Γ", "distance_to_the_next_valence_band_eV": 0.0}, "structure": {"cell": {"a": 7.466, "b": 12.931, "c": 7.439, "beta": 109.5}, "sites": [["Li", "2a", 0, 0, 0], ["Li", "4g", 0, 0.3328, 0], ["Er", "2d", 0, 0.5, 0.5], ["Y", "4h", 0, 0.1666, 0.5], ["Te", "4i", 0.2539, 0, 0.7543], ["Te", "8j", 0.2499, 0.1654, 0.2455]], "relaxed_in": "r²SCAN+rVV10", "starting_structure": "a calculated one from the Alexandria database"}, "ground_state": {"method": "r²SCAN+rVV10", "program": "our DFT code", "energy_above_hull_meV_per_atom": 0, "magnetic_order_without_4f_moments": "none"}, "notes_on_the_results": {"notes": ["The remaining notes are on the crystal's structure and ground state.", "The ground state's band edges weren't searched for again with spin–orbit coupling, so its gap with that may be too wide."]}, "run_times": {"this_property": ["Our DFT code, r²SCAN+rVV10 single point with band energies, 6 runs (12 atoms, 3×3×3 k-mesh): from 7 s (bands at 95 k-points) to 70 s (bands at 320 k-points) on 16 vCPUs, summing to 2.4 min.", "Our DFT code, r²SCAN+rVV10 single point with band energies (12 atoms, 3×3×3 k-mesh, bands at 1 k-point): 24 s on 4 vCPUs (Intel Xeon).", "BoltzTraP2, band interpolation and Boltzmann transport (12 atoms, 5 bands, 672 irreducible k-points): 28 s on 4 vCPUs (Intel Xeon).", "Together these used 41 vCPU-minutes."]}}